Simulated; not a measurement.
{"title": "Co-reactant's ligand exchange, on β-Si₃N₄(0001) with 6.0 NH₂ and 6.0 NH per nm²: first Si(NCO)₄ binds at N–H and loses NCO as HNCO; and in this step NH₃ replaces the grafted group's NCO with NH₂, releasing HNCO", "sort": "co-reactant's ligand exchange", "process": "Steps of this sort occur in a co-reactant's half-cycle of atomic layer deposition. These molecules and this surface are one of many combinations that were calculated for comparison, and need not be a working process.", "equation": "N–Si(NCO)₃* + NH₃ → N–Si(NCO)₂(NH₂)* + HNCO", "notation": "A star marks what is bound to the surface. The atoms before a grafted atom count the surface's hydrogens that its ligands have taken, and it may be bonded to more. NCO is isocyanato.", "surface": "β-Si₃N₄(0001) with 6.0 NH₂ and 6.0 NH per nm², carrying the product of N–H* + Si(NCO)₄ → N–Si(NCO)₃* + HNCO. Its Si atom is bonded to one NH of the face's own", "molecules": ["Si(NCO)₄, tetrakis(isocyanato)silane", "NH₃, ammonia", "HNCO, isocyanic acid"], "series": [{"series": "on several surfaces: first Si(NCO)₄ binds at X–H and loses NCO as HNCO; and in this step NH₃ replaces the grafted group's NCO with NH₂, releasing HNCO", "what_changes": "the surface", "here": "β-Si₃N₄(0001) with 6.0 NH₂ and 6.0 NH per nm²"}, {"series": "on β-Si₃N₄(0001) with 6.0 NH₂ and 6.0 NH per nm²: first SiL₄ binds at N–H and loses L as HL; and in this step NH₃ replaces the grafted group's L with NH₂, releasing HL", "what_changes": "the ligand L", "here": "NCO"}], "method": {"slab": "The slab was cut from the bulk crystal, with five atomic planes. Its lowest layers are held at the bulk's places, and their cut bonds are capped with H. Its top was annealed with the learned potential PET-MAD-S 1.6, and r²SCAN+rVV10 then chose among several forms. The cell has r²SCAN+rVV10's own lattice constants. The crystal's own narrow channels run straight through the slab, to its held back. For this record DFT relaxed all but the 60 held atoms of the slab's 168 (Si₄₆C₃H₄₄N₇₂O₃), in a periodic cell of 13.16 by 13.16 Å at 120° (1.50 nm²) that is 25 Å high. Any DFT that went into making the slab beforehand, as for its lattice constants, was done in our DFT code, another plane-wave PAW code.", "dft": "Plane-wave PAW DFT in VASP 6.6.1, with a cutoff of 500 eV, the Γ point alone, Gaussian smearing of 0.01 eV and a dipole correction. Each gas is one molecule in a box, at the same cutoff. The PAW datasets are VASP's C_GW_new, H_GW, N_GW_new, O_GW_new and Si, whose projectors are applied in real space on slabs. Structures were converged on r²SCAN+rVV10's own forces, to 0.03 eV/Å unless a doubt says otherwise, by our optimiser, in which a learned potential only chooses the next point. Each energy is then a single point from a fresh start, with its total moment held at a whole number. Where a closed shell on a slab had orbitals that polarise easily, or a narrow gap, a start with opposed moments was tried too, and a triplet if that won, if the gap was narrow or, in r²SCAN+rVV10, if one atom had filled and empty levels close together. A molecule with a small gap was tried at other total moments. Other methods began from r²SCAN+rVV10's moments, and on a slab kept an open shell's total. The lowest state is given, and that search can miss a lower one. The values in HSE06-D3(BJ), rev-vdW-DF2 and RPBE are such single points on r²SCAN+rVV10's structures, and not those methods' own minima or saddles. RPBE has no dispersion term, so can put a state that dispersion binds, as it does a large adsorbed molecule, far too high. The values on a finer k-mesh are single points on the same structures. Short launches in RPBE start each run, seed its spins, and print the charges of r²SCAN+rVV10's orbitals, which they then hold still. Their energies and forces, of which VASP can warn, aren't used.", "search": "Paths were searched with the potential PET-MAD (PET-MAD-S 1.6, learned from r²SCAN without spin), with D3(BJ) added. From 12 choices of reacting atoms it relaxed 224 poses with the bonds half made, tried to climb from 34 of them to saddles, and drove the bonds from 20 other starts, and found 24 paths, repeats included. The choices were of these sorts: at the grafted Si, with the molecule's hydrogen going straight to the NCO; at the grafted Si, with the molecule's proton passed on by an NH₂ bonded to one Si; at the grafted Si, with the molecule's proton passed on by an NH bonded to two Si. A second learned potential made 173 further searches for saddles and relaxed 200 poses of the adsorbed gas. 5 of the lowest paths were then tried in DFT. The record gives one that runs downhill from the gas if there is one, and otherwise the lowest, preferring those without side reactions. Each saddle has a negative curvature in DFT, and was followed down on both sides. A lower path, or another reaction altogether, may exist. Any barrier between the gas and the path's start wasn't searched for in DFT.", "zero_point_terms": "They are harmonic, from the vibrations of 16 atoms at and around the reacting bonds, with all the others held. Each is for r²SCAN+rVV10's own states, and needn't suit a method whose value is between others. DFT's are from central differences of 0.03 Å, which soften the turning of an X–H, so that a free H₂'s or HF's reads up to about 200i cm⁻¹. "}, "known_errors": ["This sort of step missed our check against measurements. Against 4 measured apparent activation energies, of silanes with silica's OH and of water with Al–CH₃, with zero-point terms added, r²SCAN+rVV10 was off by 0.27 eV on average (31% of their mean size), and too low in 2. On the same structures the error was 0.26 eV (30%) in HSE06-D3(BJ), 0.28 eV (33%) in rev-vdW-DF2, 0.48 eV (56%) in RPBE. Of 5 differences over 0.3 eV between those cases, r²SCAN+rVV10 had the right sign in 3, and was off by 0.45 eV (55%) on average. One reference was measured in supercritical CO₂, and one is our slope through two measured rates. No barrier of a metal precursor, or on a nitride, was checked. As a rough test of energies, one molecule's ligand exchanges in r²SCAN+rVV10 released this share of a whole cycle's measured heat, which includes the film's condensation: 72% for Al₂O₃. These checks, and any counts of repeated searches, are from calculations in our DFT code, another code. On our DFT code's structures for 81 cases, VASP's barriers and energies differed from that code's by a mean 0.016 eV in r²SCAN+rVV10 (1.4% of their mean size), by 0.009 eV or less in HSE06-D3(BJ) and RPBE (under 1%), and by 0.031 eV in rev-vdW-DF2 (3%). In the 38 quickest of 64 cases that were repeated whole, r²SCAN+rVV10's values differed by a median 0.013 eV (1%). But three of those searches ended with another path or site, and had values up to fourfold, or 1.5 eV, apart.", "In 97 random steps of this kind, searched with one potential, a second search with twice the tries found a path more than 0.1 eV lower, or one with no barrier, in 16, where barriers averaged 0.9 eV. Three slower ones hadn't ended, and neither search can find a mechanism that wasn't among its routes.", "In our DFT code, a finer k-mesh moved barriers and reaction energies by under 0.01 eV on average (under 1%), and by 0.17 eV at most.", "Energies are electronic ones, extrapolated to no smearing, with no zero-point, thermal or entropy terms and no spin–orbit coupling. They hold for this slab and coverage, and the slab's size wasn't varied for this case."], "doubts": ["Some of these results are doubtful; see the notes after them."], "reacting_bonds": {"site_and_mechanism": "at the grafted Si, with the molecule's proton passed on by an NH₂ bonded to one Si", "bonds_to_form": ["Si159–N169", "H170–N142", "H148–N165"], "bonds_to_break": ["N169–H170", "N142–H148", "Si159–N165"]}, "outcome": "Two saddles were found on the path. The path's largest rise is from the adsorbed complex to the products apart.", "values": [{"quantity": "barrier", "definition": "The energy of saddle 1 less that of the adsorbed complex. It's the path's largest rise from a minimum to a later saddle. The path itself starts 0.49 eV above the latter, and no barrier between those two was calculated.", "eV": {"r²SCAN+rVV10": 0.56, "HSE06-D3(BJ)": 0.53, "rev-vdW-DF2": 0.47, "RPBE": 0.61, "r²SCAN+rVV10 on a finer k-mesh": 0.56}, "agreement": "The slab's 3 methods with dispersion span 0.09 eV, or 16% of r²SCAN+rVV10's value.", "zero_point_term_to_add_eV": {"r²SCAN+rVV10": -0.05}}, {"quantity": "saddle's energy from the gas", "definition": "The energy of saddle 1 less that of the reactants apart. It's negative where the saddle lies below the gas's level.", "eV": {"r²SCAN+rVV10": 0.15, "HSE06-D3(BJ)": 0.19, "rev-vdW-DF2": 0.16, "RPBE": 0.83, "r²SCAN+rVV10 on a finer k-mesh": 0.15}, "agreement": "The slab's 3 methods with dispersion agree on the sign, and span 0.04 eV, or 27% of r²SCAN+rVV10's value. RPBE, without dispersion, has the same sign as r²SCAN+rVV10.", "zero_point_term_to_add_eV": {"r²SCAN+rVV10": 0.04}}, {"quantity": "reverse barrier, with further reactions", "definition": "The energy of saddle 1 less that of the path's end. It's the largest such rise on the way back from the path's end. It isn't that of the equation as written, since other bonds have changed too (in the path's end, H148–N165 parted).", "eV": null, "withheld_because": ["The path's end isn't the equation's product, since N142–H148 formed again as it relaxed."]}, {"quantity": "largest rise", "definition": "Each method's own largest rise from one state to a later one, between the reactants and the products, among the states that it calculated. In r²SCAN+rVV10 it's from the adsorbed complex to the products apart.", "eV": {"r²SCAN+rVV10": 0.82, "HSE06-D3(BJ)": 0.75, "rev-vdW-DF2": 0.66, "RPBE": 0.83, "r²SCAN+rVV10 on a finer k-mesh": 0.82}, "agreement": "The slab's 3 methods with dispersion span 0.16 eV, or 20% of r²SCAN+rVV10's value.", "zero_point_term_to_add_eV": {"r²SCAN+rVV10": -0.1}}, {"quantity": "adsorption energy", "definition": "The energy of the adsorbed complex less that of the reactants apart. It's negative where the gas binds, before it reacts. Only places near the reacting sites were searched.", "eV": {"r²SCAN+rVV10": -0.41, "HSE06-D3(BJ)": -0.34, "rev-vdW-DF2": -0.31, "RPBE": 0.23, "r²SCAN+rVV10 on a finer k-mesh": -0.41}, "agreement": "The slab's 3 methods with dispersion agree on the sign, and span 0.10 eV, or 24% of r²SCAN+rVV10's value. RPBE, without dispersion, has the opposite sign to r²SCAN+rVV10.", "zero_point_term_to_add_eV": {"r²SCAN+rVV10": 0.09}}, {"quantity": "reaction energy", "definition": "The energy of the products apart less that of the reactants apart. It's negative where the step releases energy. The surface after was relaxed from this path's end, and may not be in its lowest form.", "eV": {"r²SCAN+rVV10": 0.41, "HSE06-D3(BJ)": 0.41, "rev-vdW-DF2": 0.35, "RPBE": 0.21, "r²SCAN+rVV10 on a finer k-mesh": 0.41}, "agreement": "The slab's 3 methods with dispersion agree on the sign, and span 0.06 eV, or 15% of r²SCAN+rVV10's value. RPBE, without dispersion, has the same sign as r²SCAN+rVV10.", "zero_point_term_to_add_eV": {"r²SCAN+rVV10": -0.01}}, {"quantity": "reaction energy to the lowest product found", "definition": "The same equation's energy, to the lowest product of a separate search over sites and conformers, which a learned potential proposed and DFT relaxed. No path to that product was calculated. This case's series take this value. Its route or site, before it relaxed: at the grafted Si, with the molecule's proton passed on by an NH bonded to two Si. In it N97 is bonded to H170, Si86 and Si70; Si159 is bonded to N134, N169, N165 and N168; N169 is bonded to H172, H171 and Si159; H170 is bonded to N97.", "eV": {"r²SCAN+rVV10": 0.35, "HSE06-D3(BJ)": 0.36, "rev-vdW-DF2": 0.3, "RPBE": 0.22, "r²SCAN+rVV10 on a finer k-mesh": 0.35}, "agreement": "The slab's 3 methods with dispersion agree on the sign, and span 0.06 eV, or 17% of r²SCAN+rVV10's value. RPBE, without dispersion, has the same sign as r²SCAN+rVV10."}, {"quantity": "reaction energy before anything leaves, with further reactions", "definition": "The energy of the path's end less that of the reactants apart. It isn't that of the equation as written, since other bonds have changed too (in the path's end, H148–N165 parted).", "eV": null, "withheld_because": ["The path's end isn't the equation's product, since N142–H148 formed again as it relaxed."]}, {"quantity": "desorption energy of what leaves, with further reactions", "definition": "The energy of the products apart less that of the path's end. It includes the surface's relaxation afterwards, and no barrier to it was searched for. It isn't that of the equation as written, since other bonds have changed too (in the path's end, H148–N165 parted).", "eV": null, "withheld_because": ["The path's end isn't the equation's product, since N142–H148 formed again as it relaxed."]}], "rate_constants": {"about": "log₁₀ of rates in s⁻¹ over one saddle at one site, by harmonic transition-state theory. Each takes its method's energies, and r²SCAN+rVV10's quantum vibrations of the atoms that the zero-point terms cover, with those under 50 cm⁻¹ raised to that. The spread is that of the methods with dispersion. It isn't the whole error, since tunnelling, other paths, anharmonic motion and the other atoms' entropy are left out. None is given where a barrier is too low for the theory, or from a molecule that the method binds by under 3kT. They haven't been checked against measurements, and aren't rates of growth or etching.", "tables": [{"of": "From the gas over saddle 1. It's for a free site and an ideal gas at 1 Torr, and holds while adsorbed molecules mostly desorb again. None is given where they would mostly fill the site. The products lie above this saddle, so the whole step can be far slower.", "rates": [{"celsius": 100, "log10_per_second": {"r²SCAN+rVV10": -1.1, "HSE06-D3(BJ)": -1.7, "rev-vdW-DF2": -1.2, "RPBE": -10.3}, "spread_in_decades": 0.6}, {"celsius": 200, "log10_per_second": {"r²SCAN+rVV10": -0.6, "HSE06-D3(BJ)": -1.1, "rev-vdW-DF2": -0.8, "RPBE": -7.9}, "spread_in_decades": 0.5}, {"celsius": 300, "log10_per_second": {"r²SCAN+rVV10": -0.4, "HSE06-D3(BJ)": -0.8, "rev-vdW-DF2": -0.5, "RPBE": -6.4}, "spread_in_decades": 0.4}, {"celsius": 400, "log10_per_second": {"r²SCAN+rVV10": -0.2, "HSE06-D3(BJ)": -0.5, "rev-vdW-DF2": -0.2, "RPBE": -5.3}, "spread_in_decades": 0.3}]}, {"of": "From the adsorbed complex over saddle 1. The molecule can desorb instead, so this doesn't rank gases by how readily they react. The products lie above this saddle, so the whole step can be far slower.", "rates": [{"celsius": 100, "log10_per_second": {"r²SCAN+rVV10": 4.8, "HSE06-D3(BJ)": 5.2, "rev-vdW-DF2": 6.0, "RPBE": null}, "spread_in_decades": 1.2}, {"celsius": 200, "log10_per_second": {"r²SCAN+rVV10": 6.2, "HSE06-D3(BJ)": 6.4, "rev-vdW-DF2": 7.1, "RPBE": null}, "spread_in_decades": 0.9}, {"celsius": 300, "log10_per_second": {"r²SCAN+rVV10": 7.0, "HSE06-D3(BJ)": 7.3, "rev-vdW-DF2": 7.8, "RPBE": null}, "spread_in_decades": 0.8}, {"celsius": 400, "log10_per_second": {"r²SCAN+rVV10": 7.6, "HSE06-D3(BJ)": 7.8, "rev-vdW-DF2": 8.3, "RPBE": null}, "spread_in_decades": 0.7}]}]}, "notes": ["Where two minima follow each other on the path, the saddle between them wasn't located. They can differ in conformation or in bonding.", "HSE06-D3(BJ)'s exact exchange is on VASP's coarser grid (PRECFOCK = Fast). "], "states": {"about": "All of these are r²SCAN+rVV10's, unless a key names another method. An atom's number is its place in the cell, and a bonded neighbour is any atom within about 1.3 times the sum of the covalent radii, which at a saddle can be a mere contact. Energies count from the surface before the step, with any arriving gas far away. An imaginary wavenumber is from DFT's curvature along a direction that the optimiser's model gave, so its size is roughly a lower limit. Stiff vibrations are the harmonic ones above 1300 cm⁻¹, of the atoms around the reacting bonds alone. A slab's gap and edges are those of the whole thin slab at its k-points, surface states and underside included, so they aren't the material's own. Where a molecule has no bound empty level, its LUMO is a state of its box. The dipole is the whole cell's, and is positive where its positive end is on top. Bader's charges are from VASP's smooth valence density, in basins that critic2 found, and in tests lay up to 0.23 e from those of our DFT code (about 6% of Si's, and 10% of H's). ", "in_order": [{"state": "the surface before the step", "is": "a minimum", "lengths_Å": {"H148–N165": 2.6, "N142–H148": 1.01, "Si159–N165": 1.7}, "stiff_vibrations_per_cm": [1485, 1503, 1528, 1529, 2382, 3104, 3519, 3618], "bonded_neighbours_Å": {"N142": "H146 1.01, H148 1.01, Si89 1.72", "H148": "N142 1.01", "Si159": "N134 1.67, N162 1.70, N165 1.70, N168 1.71", "N165": "C164 1.20, Si159 1.70"}, "bader_charges_e": {"N142": -1.68, "H148": 0.44, "Si159": 3.17, "N165": -1.77}, "gap_eV": {"r²SCAN+rVV10": 3.92, "HSE06-D3(BJ)": 4.52}, "band_edges_from_the_vacuum_eV": {"r²SCAN+rVV10": {"highest_filled": -4.93, "lowest_empty": -1.02}, "HSE06-D3(BJ)": {"highest_filled": -5.53, "lowest_empty": -1.01}}, "dipole_e_Å": 0.18}, {"state": "the arriving gas", "is": "a molecule of NH₃", "lengths_Å": {"N169–H170": 1.01}, "stiff_vibrations_per_cm": [1663, 1665, 3449, 3570, 3574], "bonded_neighbours_Å": {"N169": "H171 1.01, H170 1.01, H172 1.01", "H170": "N169 1.01"}, "bader_charges_e": {"N169": -1.23, "H170": 0.41}, "homo_lumo_gap_eV": {"r²SCAN+rVV10": 6.21, "HSE06-D3(BJ)": 6.75}}, {"state": "the adsorbed complex", "is": "a minimum off the path, the lowest that was found with the gas whole, which may lie at another site", "energy_eV": -0.41, "lengths_Å": {"N169–H170": 1.02, "H171–N152": 2.11, "H170–N141": 2.11}, "bonded_neighbours_Å": {"N141": "H147 1.01, H145 1.02, Si88 1.73", "N152": "H158 1.01, H155 1.02, Si93 1.74", "N169": "H172 1.02, H170 1.02, H171 1.02", "H170": "N169 1.02", "H171": "N169 1.02"}, "bader_charges_e": {"N141": -1.65, "N152": -1.65, "N169": -1.3, "H170": 0.44, "H171": 0.45, "sum over the atoms from the gas": -0.01}, "gap_eV": {"r²SCAN+rVV10": 4.04, "HSE06-D3(BJ)": 4.64}, "dipole_e_Å": 0.07}, {"state": "the path's start", "is": "a minimum", "energy_eV": 0.08, "lengths_Å": {"Si159–N169": 1.89, "H170–N142": 1.74, "H148–N165": 4.64, "N169–H170": 1.09, "N142–H148": 1.02, "Si159–N165": 1.86}}, {"state": "saddle 1", "is": "a saddle", "energy_eV": 0.15, "lengths_Å": {"Si159–N169": 1.84, "H170–N142": 1.36, "H148–N165": 4.57, "N169–H170": 1.28, "N142–H148": 1.02, "Si159–N165": 1.88}, "angles_deg": {"H170–N169–Si159": 118, "N165–Si159–N169": 85, "N169–H170–N142": 176, "H148–N142–H170": 115, "N142–H148–N165": 64, "Si159–N165–H148": 79}, "imaginary_wavenumber_per_cm": 851, "bonded_neighbours_Å": {"N142": "H146 1.02, H148 1.02, Si89 1.79", "H148": "N142 1.02", "Si159": "N134 1.71, N168 1.76, N169 1.84, N162 1.86, N165 1.88", "N165": "C164 1.19, Si159 1.88", "N169": "H172 1.02, H171 1.02, H170 1.28, Si159 1.84", "H170": "N169 1.28"}, "bader_charges_e": {"N142": -1.58, "H148": 0.48, "Si159": 3.16, "N165": -1.69, "N169": -1.51, "H170": 0.52}, "gap_eV": {"r²SCAN+rVV10": 4.03, "HSE06-D3(BJ)": 4.61}, "dipole_e_Å": -0.04}, {"state": "intermediate 1", "is": "a minimum", "energy_eV": -0.04, "lengths_Å": {"Si159–N169": 1.76, "H170–N142": 1.06, "H148–N165": 4.8, "N169–H170": 1.86, "N142–H148": 1.03, "Si159–N165": 1.91}}, {"state": "intermediate 2", "is": "a minimum", "energy_eV": 0.02, "lengths_Å": {"Si159–N169": 1.72, "H170–N142": 1.02, "H148–N165": 1.89, "N169–H170": 4.19, "N142–H148": 1.05, "Si159–N165": 1.96}}, {"state": "saddle 2", "is": "a saddle", "energy_eV": 0.11, "lengths_Å": {"Si159–N169": 1.71, "H170–N142": 1.02, "H148–N165": 1.64, "N169–H170": 3.95, "N142–H148": 1.09, "Si159–N165": 2.41}, "angles_deg": {"H170–N169–Si159": 105, "N165–Si159–N169": 78, "N169–H170–N142": 88, "H148–N142–H170": 110, "N142–H148–N165": 167, "Si159–N165–H148": 122}, "bonded_neighbours_Å": {"N142": "H170 1.02, H146 1.03, H148 1.09, Si89 1.82", "H148": "N142 1.09", "Si159": "N169 1.71, N134 1.71, N168 1.74, N162 1.80", "N165": "C164 1.21", "N169": "H172 1.01, H171 1.01, Si159 1.71", "H170": "N142 1.02"}, "bader_charges_e": {"N142": -1.58, "H148": 0.55, "Si159": 3.13, "N165": -1.54, "N169": -1.66, "H170": 0.48}, "gap_eV": {"r²SCAN+rVV10": 4.27, "HSE06-D3(BJ)": 4.91}, "dipole_e_Å": -0.41}, {"state": "the path's end", "is": "a minimum", "lengths_Å": {"Si159–N169": 1.69, "H170–N142": 1.02, "H148–N165": 1.46, "N169–H170": 3.8, "N142–H148": 1.13, "Si159–N165": 3.42}, "bonded_neighbours_Å": {"N142": "H170 1.02, H146 1.04, H148 1.13, Si89 1.80", "H148": "N142 1.13", "Si159": "N134 1.69, N169 1.69, N168 1.72, N162 1.74", "N165": "C164 1.20", "N169": "H171 1.01, H172 1.02, Si159 1.69", "H170": "N142 1.02"}, "bader_charges_e": {"N142": -1.6, "H148": 0.57, "Si159": 3.14, "N165": -1.53, "N169": -1.7, "H170": 0.46}, "gap_eV": {"r²SCAN+rVV10": 4.33, "HSE06-D3(BJ)": 5.0}, "dipole_e_Å": -0.51}, {"state": "the surface after the step", "is": "a minimum", "lengths_Å": {"Si159–N169": 1.68, "H170–N142": 1.01, "N169–H170": 3.15}, "bonded_neighbours_Å": {"N142": "H170 1.01, H146 1.02, Si89 1.73", "Si159": "N134 1.68, N169 1.68, N162 1.73, N168 1.73", "N169": "H171 1.01, H172 1.02, Si159 1.68", "H170": "N142 1.01"}, "bader_charges_e": {"N142": -1.65, "Si159": 3.14, "N169": -1.72, "H170": 0.42}, "gap_eV": {"r²SCAN+rVV10": 3.93, "HSE06-D3(BJ)": 4.53}, "band_edges_from_the_vacuum_eV": {"r²SCAN+rVV10": {"highest_filled": -4.94, "lowest_empty": -1.0}, "HSE06-D3(BJ)": {"highest_filled": -5.54, "lowest_empty": -1.01}}, "dipole_e_Å": 0.18}, {"state": "the leaving gas", "is": "a molecule of CHNO", "lengths_Å": {"H148–N165": 1.01}, "stiff_vibrations_per_cm": [1329, 2335, 3650], "bonded_neighbours_Å": {"H148": "N165 1.01", "N165": "H148 1.01, C164 1.21"}, "bader_charges_e": {"H148": 0.52, "N165": -1.44}, "homo_lumo_gap_eV": {"r²SCAN+rVV10": 6.99, "HSE06-D3(BJ)": 7.79}}]}, "structures": {"about": "Positions in Å of the reacting groups and the atoms that hold them, with the vacuum along +z. The slab is periodic in its plane, so two bonded atoms may be printed a cell apart. The minima and saddles are r²SCAN+rVV10's.", "the path's start": "Si89 10.44 0.22 13.00; N134 8.61 -2.47 14.40; N142 10.98 0.90 14.53; H146 10.57 1.80 14.73; H148 11.99 1.05 14.52; Si159 8.86 -2.19 16.05; N162 7.41 -1.07 16.31; O163 12.24 -4.63 16.50; C164 11.36 -3.86 16.30; N165 10.51 -3.05 16.09; N168 8.22 -3.34 17.22; N169 9.87 -0.69 16.58; H170 10.31 -0.14 15.75; H171 9.29 -0.02 17.08; H172 10.66 -0.96 17.17", "saddle 1": "Si89 10.42 0.20 12.97; N134 8.63 -2.45 14.41; N142 10.93 0.91 14.53; H146 10.49 1.81 14.69; H148 11.94 1.08 14.54; Si159 8.98 -2.09 16.04; N162 7.52 -0.96 16.30; O163 12.28 -4.65 16.46; C164 11.42 -3.86 16.25; N165 10.59 -3.04 16.00; N168 8.36 -3.20 17.26; N169 10.01 -0.63 16.46; H170 10.47 0.07 15.50; H171 9.48 0.03 17.02; H172 10.84 -0.91 16.98", "saddle 2": "Si89 10.42 0.20 12.92; N134 8.62 -2.46 14.41; N142 11.03 0.98 14.45; H146 12.00 1.30 14.30; H148 10.94 0.21 15.21; Si159 8.47 -2.20 16.10; N162 6.83 -2.85 16.43; O163 12.37 -2.11 17.42; C164 11.51 -1.63 16.76; N165 10.65 -1.15 16.07; N168 9.35 -3.44 16.95; N169 8.13 -0.65 16.74; H170 10.47 1.80 14.72; H171 7.33 -0.61 17.36; H172 8.91 -0.10 17.05", "the path's end": "Si89 10.43 0.21 12.96; N134 8.55 -2.50 14.41; N142 11.06 1.01 14.43; H146 11.98 1.43 14.19; H148 11.19 0.26 15.27; Si159 8.27 -2.37 16.08; N162 6.68 -2.90 16.54; O163 12.70 -2.28 17.49; C164 11.99 -1.50 16.92; N165 11.28 -0.75 16.32; N168 9.31 -3.53 16.83; N169 8.38 -0.79 16.66; H170 10.47 1.77 14.77; H171 7.88 -0.61 17.52; H172 9.35 -0.47 16.72"}, "notes_on_the_results": {"doubts": ["The path's start lies 0.49 eV above the adsorbed complex. No path up to it was converged, so a higher saddle may lie there. Or a much easier way may start from that complex.", "By the path's end, H148–N165 parted too. The equation doesn't show that, and the energies include it."]}, "run_times": ["search for the lowest product with the learned potential PET-MAD and D3(BJ), 2 runs (172 atoms): 650 to 1,129 s each on 16 vCPUs (AMD EPYC, Intel Xeon).", "first guesses at the step's saddles with the learned potential PET-MAD and D3(BJ), 2 runs (172 atoms): 848 to 902 s each on 16 vCPUs (AMD EPYC).", "relaxations with a learned potential, and not DFT, 3 runs (168 to 172 atoms): 34 to 67 s each on one shared H100.", "checks of the proposed structures with the learned potential PET-MAD and D3(BJ), 3 runs (172 atoms): 53 to 774 s each on 8 vCPUs (AMD EPYC, Intel Xeon).", "r²SCAN+rVV10 relaxation in VASP, with the learned potential PET-MAD choosing the steps (159 atoms): 1,488 s on 16 vCPUs (AMD EPYC).", "r²SCAN+rVV10 single point in VASP, after a rough start in RPBE, 28 runs (159 to 172 atoms): 241 to 1,453 s each on 32 vCPUs (AMD EPYC, Intel Xeon).", "r²SCAN+rVV10 relaxation of a molecule in VASP, with the learned potential PET-MAD choosing the steps, 4 runs (4 to 13 atoms): 134 to 3,559 s each on 8 vCPUs (AMD EPYC).", "r²SCAN+rVV10 single point of a molecule in VASP, after a rough start in RPBE, 5 runs (4 to 13 atoms): 54 to 254 s each on 8 vCPUs (AMD EPYC, Intel Xeon).", "r²SCAN+rVV10 relaxation in VASP, with the learned potential PET-MAD choosing the steps, 14 runs (168 to 172 atoms): 334 to 1,986 s each on 32 vCPUs (AMD EPYC, Intel Xeon).", "search for the step's paths with the learned potential PET-MAD and D3(BJ) (172 atoms): 19,481 s on 16 vCPUs (AMD EPYC).", "searches for saddles and their ends with a learned potential, and not DFT, 3 runs (172 atoms): 32 to 1,029 s each on one shared H100.", "turning groups about their bonds, with no energies: 4 s on 4 vCPUs (AMD EPYC).", "r²SCAN+rVV10 search for saddles and their ends in VASP, with the learned potential PET-MAD choosing the steps, 2 runs (172 atoms): 10,701 to 17,521 s each on 32 vCPUs (AMD EPYC).", "rev-vdW-DF2 single point in VASP, after a rough start in RPBE, 7 runs (168 to 172 atoms): 150 to 293 s each on 16 vCPUs (AMD EPYC, Intel Xeon).", "RPBE single point in VASP, after a rough start in RPBE, 7 runs (168 to 172 atoms): 127 to 284 s each on 16 vCPUs (AMD EPYC, Intel Xeon).", "HSE06-D3(BJ) single point in VASP, after a rough start in RPBE, 7 runs (168 to 172 atoms): 545 to 822 s each on 32 vCPUs (AMD EPYC, Intel Xeon).", "rev-vdW-DF2 single point of a molecule in VASP, after a rough start in RPBE, 2 runs (4 atoms): 33 to 39 s each on 8 vCPUs (AMD EPYC, Intel Xeon).", "RPBE single point of a molecule in VASP, after a rough start in RPBE, 2 runs (4 atoms): 15 to 46 s each on 8 vCPUs (AMD EPYC, Intel Xeon).", "HSE06-D3(BJ) single point of a molecule in VASP, after a rough start in RPBE, 2 runs (4 atoms): 26 to 36 s each on 8 vCPUs (AMD EPYC, Intel Xeon).", "r²SCAN+rVV10 force constants by finite differences in VASP, 6 runs (168 to 172 atoms): 6,402 to 10,761 s each on 32 vCPUs (AMD EPYC, Intel Xeon).", "r²SCAN+rVV10 force constants by finite differences in VASP, 2 runs (4 atoms): 578 to 1,234 s each on 8 vCPUs (AMD EPYC, Intel Xeon)."]}